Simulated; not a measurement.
{"what": "Modifying a surface, as before an etch: added Br, on bare Cu(111)", "coverage": "12 Br atoms in the cell, which is 18.2 per nm², or 1 for each (1×1) cell of the unreconstructed face", "series": "The coverage changes, through 1, 3, 4, 6, 9 and 12 in the cell.", "method": "Plane-wave PAW DFT in our DFT code, with a smooth cutoff centred on 570 eV, a shifted 4×4 mesh, a dipole correction, and Gaussian smearing of 0.2 eV, extrapolated to zero. Slabs and gases were relaxed in r²SCAN+rVV10. RPBE and rev-vdW-DF2 are single points on the r²SCAN+rVV10 structures and lattice, and of those only rev-vdW-DF2 has dispersion. The cell keeps the untreated lattice, so a modified layer can be strained. Energies have no zero-point, thermal or spin–orbit terms, and none is a barrier. Each slab's energy had a search for lower electronic states, spin-polarised ones included. Each gas is the lowest of a few shapes, in each functional's own lowest spin, which needn't be the measured ground state.", "starting_surface": "Cu₆₀, over 65.9 Å². The slab was cut from the bulk crystal, with 5 atomic layers. The lowest 2 are held at the bulk's places.", "search": "Basin hopping with short anneals, on the learned potentials PET-MAD-XS and PET-MAD-S (1.6), which have no spin, tried 17,843 structures, with the added atoms on the surface, in its bonds and beneath it. From the lowest, 200 more were tried on another learned potential. In at least one round the lowest there didn't count, as part of its layer had come off or stood too high. The lowest structures on like materials, at a lower coverage (repeated at other sites) and with other added elements were also tried here, first on a learned potential. The structure shown was missed by this coverage's own search, and made from the lowest with another element in the added one's place. The surface's own atoms could move, but none was added or lost. A structure didn't count if a molecule had come off, if two like added atoms had bonded, if one lay among the held atoms, or if it stood over 6 Å above the starting top. DFT calculated 14 of them and relaxed 3, with PET-MAD-S choosing the optimiser's steps. DFT ranked them without spin, apart from the few that had a search for lower states, and then tried 11 of the others again with spin. The lowest in this cell needn't be the real surface's form, nor one that it can reach.", "known_errors": "This kind's check against measurements passed for structures, and missed for energies and levels. In r²SCAN+rVV10, 25 bond lengths of adatoms on metals, Si and Ge were off by a mean 1.3% (0.03 Å), and the commonest site was right in all 30 layers, though for I on Ni(100) the lowest structure was a rebuilt one, and not the measured overlayer. It overbound H, O, Cl and I on metals by a mean 12% of the bond to the free atom (0.41 eV in 14 cases, against a mark of 8%), and by 28% in the four with a halogen. On those 14, rev-vdW-DF2 erred by 12% and RPBE by 5%. They take the lowest calculated coverage, which can be below the measured one. In r²SCAN+rVV10, eight changes of a work function, ionisation energy or electron affinity were off by a mean 38% (0.51 eV, against a mark of 25%), and 11 of 12 measured signs were right. The largest error was 87% (2.6 eV), for O on diamond, where the search found a rebuilt layer that the real surface needn't have. Against nine measured enthalpies of reactions among main-group gases, the bare electronic energies were off by a mean 2% (0.16 eV) in r²SCAN+rVV10, 8% in RPBE, 5% in rev-vdW-DF2 and 2% in HSE06. Against four of tungsten's fluorides, which also lack spin–orbit coupling, r²SCAN+rVV10 overbound by a mean 7% (0.9 eV). Removal energies haven't been checked against measurements, and aren't etch rates. They can jump by several eV between coverages, with how well the hole heals. Of about 1,600 whose remaining atoms another calculation also reached, a fifth were over 10% lower with the rest in its lowest known form. RPBE's removal energies can be far below the others'. In one test each on Si, TiN and HfO₂, relaxing the slabs in RPBE at its own volume raised them by 1, 5 and 19% (up to 0.65 eV), which closed under a fifth of that difference. A second search, twice as hard and from another seed, ended over 0.05 eV a cell above or below the first in 3 of 78 plain overlayers, and in 33 of 76 rebuilt layers. Those 33 differed by a median 3% of the mean reaction energy (0.04 eV), and four by over 10%. On the same structures and one k-point, VASP differed from our DFT code by a mean 0.7% in both 173 reaction energies (0.01 eV) and 100 removal energies (0.03 eV). Lower structures can still have been missed. A rebuilt layer's shift of levels depends on the structure that its search ended in, which all the methods share. In 76 such layers a second search moved it by a mean 22% (0.24 eV) in r²SCAN+rVV10, and by up to 2 eV, with a change of sign. It moved 78 plain overlayers' shifts by a mean 4%, and seven of those by 0.05 to 0.5 eV.", "lowest_structure_in_r²SCAN+rVV10": "Back bonds broken in the cell: 38. Added atoms that lie beneath a neighbour: 4. Atoms other than H, N, O, S and halogens that lie over 1.2 Å from the starting places that they best match: 6 Cu (up to 5.3 Å; 5 lifted by over 1.5 Å, and at most 5.1). New bonds among the surface's own atoms: 3 Cu–Cu.", "reaction_energies_eV (negative is downhill)": [{"reaction": "1/2 Br₂(g) → Br(surface)", "mean_from_the_starting_surface": {"r²SCAN+rVV10": -1.2, "RPBE": -0.55, "rev-vdW-DF2": -1.0}, "methods_on_its_sign": "they agree", "mean_from_9_to_12_in_the_cell": {"r²SCAN+rVV10": -0.68, "RPBE": 0.2, "rev-vdW-DF2": -0.52}}, {"reaction": "Br(g) → Br(surface)", "mean_from_the_starting_surface": {"r²SCAN+rVV10": -2.37, "RPBE": -1.67, "rev-vdW-DF2": -2.24}, "methods_on_its_sign": "they agree"}, {"reaction": "HBr(g) → Br(surface) + 1/2 H₂(g)", "mean_from_the_starting_surface": {"r²SCAN+rVV10": -0.68, "RPBE": -0.08, "rev-vdW-DF2": -0.55}, "methods_on_its_sign": "they agree"}], "taking_off_an_atom": {"about": "The energy to take one atom of the surface into the gas, alone or with ligands from within 5 Å. PET-MAD-S ranked up to 12 unlike atoms that have enough within that reach, mostly with only their own and the nearest others, and DFT relaxed what the easiest of those left behind. That had no further search, so each value is an upper bound on its reaction's energy in this cell. A lone atom was taken from a modified site. Bonds and moves are net changes, since a like atom can drop into the hole. Only these products were tried.", "from_this_surface": [{"leaves_as": "Cu(g)", "its_unpaired_electrons_in_r²SCAN+rVV10": 1, "energy_eV": {"r²SCAN+rVV10": 3.96, "RPBE": 2.82, "rev-vdW-DF2": 3.49}, "methods_on_the_sign": "they agree", "bonds_cut": {"Cu–Cu": 2, "Cu–Br": 2}, "net_bonds_gained_by_the_rest": {"Cu–Br": -1, "Cu–Cu": -1}, "atoms_tried": 5, "largest_move_of_the_rest_Å": 1.05, "doubts": ["Some of these results are doubtful; see the notes after them."], "notes_on_the_results": {"doubts": ["It's magnetic in r²SCAN+rVV10 (1.4 μB over all atoms) but hardly or not at all in RPBE, so that may be r²SCAN's known excess of magnetism."]}}, {"leaves_as": "CuBr(g)", "its_unpaired_electrons_in_r²SCAN+rVV10": 0, "energy_eV": {"r²SCAN+rVV10": 2.31, "RPBE": 0.47, "rev-vdW-DF2": 1.85}, "methods_on_the_sign": "they agree", "bonds_cut": {"Cu–Br": 5}, "net_bonds_gained_by_the_rest": {"Cu–Br": 2, "Cu–Cu": -1}, "its_ligands": "It had 1 of its 1 ligand already.", "atoms_tried": 5, "largest_move_of_the_rest_Å": 1.55, "doubts": ["Some of these results are doubtful; see the notes after them."], "notes_on_the_results": {"doubts": ["It's magnetic in r²SCAN+rVV10 (0.8 μB over all atoms) but hardly or not at all in RPBE, so that may be r²SCAN's known excess of magnetism."]}}, {"leaves_as": "CuBr₂(g)", "its_unpaired_electrons_in_r²SCAN+rVV10": 1, "energy_eV": {"r²SCAN+rVV10": 1.7, "RPBE": -0.13, "rev-vdW-DF2": 1.34}, "methods_on_the_sign": "they disagree, though the two with dispersion agree", "bonds_cut": {"Cu–Cu": 3, "Cu–Br": 6}, "net_bonds_gained_by_the_rest": {"Cu–Cu": 4, "Cu–Br": 6}, "its_ligands": "It had 2 of its 2 ligands already.", "atoms_tried": 5, "largest_move_of_the_rest_Å": 2.37}], "from_the_starting_surface": [{"leaves_as": "Cu(g)", "its_unpaired_electrons_in_r²SCAN+rVV10": 1, "energy_eV": {"r²SCAN+rVV10": 5.08, "RPBE": 3.77, "rev-vdW-DF2": 4.41}, "methods_on_the_sign": "they agree", "bonds_cut": {"Cu–Cu": 9}, "atoms_tried": 1, "largest_move_of_the_rest_Å": 0.04}]}, "the_modified_layer": {"about": "All in r²SCAN+rVV10, as means over each group. For the surface's own atoms, two numbers are the values before and after the modification. Bonds are judged by distance. A back bond joins two of the starting surface's atoms, other than H and terminal groups, and counts as broken once it's 25% longer or another atom has gone into it. ICOHP (more negative for a stronger covalent bond, and not a bond energy) and the bond order ICOBI come from our DFT code's own, still provisional projection, and compare only between bonds of the same elements. Bader's charges are left out where their basins are in doubt. Löwdin's depend on the projection, and show only trends.", "added_atoms": [{"atoms": "6 Br, bonded to 3 Cu", "height_over_those_Å": 1.19, "Bader_charge_e": -0.44, "Löwdin_charge_e": -0.4, "Br–Cu": {"length_Å": 2.462, "range_Å": [2.36, 2.52], "ICOHP_eV": -1.3, "ICOBI": 0.19}}, {"atoms": "3 Br, bonded to 3 Cu, with at least one of those over 0.6 Å above it", "height_over_those_Å": 0.25, "Bader_charge_e": -0.46, "Löwdin_charge_e": -0.42, "Br–Cu": {"length_Å": 2.467, "range_Å": [2.24, 2.58], "ICOHP_eV": -1.33, "ICOBI": 0.19}}, {"atoms": "2 Br, bonded to 2 Cu", "height_over_those_Å": 1.05, "Bader_charge_e": -0.43, "Löwdin_charge_e": -0.4, "Br–Cu": {"length_Å": 2.312, "range_Å": [2.23, 2.37], "ICOHP_eV": -2.13, "ICOBI": 0.36}}, {"atoms": "1 Br, bonded to 2 Cu, with at least one of those over 0.6 Å above it", "height_over_those_Å": 0.32, "Bader_charge_e": -0.49, "Löwdin_charge_e": -0.47, "Br–Cu": {"length_Å": 2.463, "range_Å": [2.34, 2.59], "ICOHP_eV": -1.52, "ICOBI": 0.23}}], "lowest_and_highest_added_atom_over_the_starting_top_Å": [-0.07, 5.99], "mean_distance_to_the_nearest_like_added_atom_Å": {"Br": 3.39}, "the_surface's_atoms": [{"atoms": "4 Cu, bonded to 1 Br of the added atoms", "rise_Å": 0.02, "Bader_charge_e": [0.01, 0.14], "change_of_Löwdin_charge_e": 0.12, "back_bonds_an_atom": {"before": 11.2, "kept": 9.2, "broken": 2.0}, "kept_back_bonds": {"to": "Cu", "length_Å": [2.514, 2.534], "ICOHP_eV": [-0.83, -0.82], "ICOBI": [0.106, 0.112]}}, {"atoms": "5 Cu, bonded to 2 Br of the added atoms", "rise_Å": 0.03, "Bader_charge_e": [-0.03, 0.31], "change_of_Löwdin_charge_e": 0.28, "back_bonds_an_atom": {"before": 9.0, "kept": 6.2, "broken": 2.8}, "kept_back_bonds": {"to": "Cu", "length_Å": [2.511, 2.546], "ICOHP_eV": [-0.83, -0.81], "ICOBI": [0.118, 0.127]}}, {"atoms": "1 lifted Cu, bonded to 2 Br of the added atoms", "rise_Å": 4.27, "Bader_charge_e": [-0.03, 0.48], "change_of_Löwdin_charge_e": 0.39, "back_bonds_an_atom": {"before": 9.0, "kept": 1.0, "broken": 8.0, "new": {"Cu": 1.0}}, "kept_back_bonds": {"to": "Cu", "length_Å": [2.518, 2.582], "ICOHP_eV": [-0.91, -0.7], "ICOBI": [0.133, 0.122]}}, {"atoms": "1 Cu, bonded to 3 Br of the added atoms", "rise_Å": -0.15, "Bader_charge_e": [-0.03, 0.37], "change_of_Löwdin_charge_e": 0.35, "back_bonds_an_atom": {"before": 9.0, "kept": 4.0, "broken": 5.0, "new": {"Cu": 1.0}}, "kept_back_bonds": {"to": "Cu", "length_Å": [2.511, 2.562], "ICOHP_eV": [-0.82, -0.77], "ICOBI": [0.117, 0.12]}}, {"atoms": "2 lifted Cu, bonded to 3 Br of the added atoms", "rise_Å": 4.67, "Bader_charge_e": [-0.03, 0.56], "change_of_Löwdin_charge_e": 0.47, "size_of_the_Hirshfeld_moment_μB": [0, 0.06], "back_bonds_an_atom": {"before": 9.0, "kept": 1.0, "broken": 8.0, "new": {"Cu": 1.0}}, "kept_back_bonds": {"to": "Cu", "length_Å": [2.517, 2.837], "ICOHP_eV": [-0.92, -0.39], "ICOBI": [0.134, 0.069]}}, {"atoms": "2 lifted Cu, bonded to 4 Br of the added atoms", "rise_Å": 4.21, "Bader_charge_e": [-0.03, 0.6], "change_of_Löwdin_charge_e": 0.52, "size_of_the_Hirshfeld_moment_μB": [0, 0.1], "back_bonds_an_atom": {"before": 9.0, "kept": 1.5, "broken": 7.5, "new": {"Cu": 0.5}}, "kept_back_bonds": {"to": "Cu", "length_Å": [2.517, 2.752], "ICOHP_eV": [-0.92, -0.49], "ICOBI": [0.134, 0.087]}}], "broken_back_bonds_in_the_cell": 38, "the_cell's_net_and_summed_absolute_moments_μB": {"after": [0.57, 0.5]}}, "levels_eV": {"work_function_before_and_after": {"r²SCAN+rVV10": [4.95, 5.79], "RPBE": [4.66, 5.47], "rev-vdW-DF2": [5.06, 5.79]}, "its_change": {"r²SCAN+rVV10": 0.84, "RPBE": 0.8, "rev-vdW-DF2": 0.73}}, "other_structures": {"others_that_r²SCAN+rVV10_relaxed_to_within_0.01_to_0.2_eV_a_cell": 0, "some_with_other_sites_or_bonds (which needn't be the next lowest)": [{"r²SCAN+rVV10_energy_above_this_one_eV_a_cell": 0.41, "added_atoms": "6 Br bonded to 3 Cu; 3 Br bonded to 2 Cu; 2 Br bonded to 3 Cu, with at least one of those over 0.6 Å above it; 1 Br bonded to 2 Cu, with at least one of those over 0.6 Å above it. Broken bonds of the surface's own: 31. New ones: 1."}, {"r²SCAN+rVV10_energy_above_this_one_eV_a_cell": 0.95, "added_atoms": "5 Br bonded to 4 Cu, with at least one of those over 0.6 Å above it; 4 Br bonded to 3 Cu; 2 Br bonded to 3 Cu, with at least one of those over 0.6 Å above it; 1 Br bonded to 6 Cu. Broken bonds of the surface's own: 46. New ones: 1."}]}, "structure": {"about": "Relaxed in r²SCAN+rVV10, in Cartesian Å, and without its 36 deepest atoms.", "cell": [[8.721, 0.0, 0.0], [-4.36, 7.553, 0.0], [0.0, 0.0, 28.0]], "added": ["Br 3.08 2.77 16.18", "Br -0.24 1.55 15.56", "Br 2.46 6.12 15.44", "Br -2.70 4.85 15.33", "Br 4.32 0.50 13.69", "Br 0.71 4.55 12.68", "Br 6.79 2.27 12.38", "Br 1.23 1.00 12.30", "Br 3.61 3.16 11.36", "Br -2.21 5.41 11.35", "Br 3.02 6.66 11.28", "Br 4.36 0.07 10.13"], "others": ["Cu -3.87 6.87 15.28", "Cu 2.07 1.30 14.62", "Cu -1.39 6.44 14.46", "Cu 2.12 3.93 14.44", "Cu 6.69 0.61 14.20", "Cu 1.61 4.91 10.28", "Cu -0.67 3.83 10.27", "Cu 7.90 1.31 10.27", "Cu 1.47 2.42 10.26", "Cu 5.73 2.66 10.17", "Cu -3.02 7.40 10.13", "Cu 4.44 5.05 10.05", "Cu 0.73 3.76 8.23", "Cu 0.73 6.23 8.20", "Cu -1.45 2.53 8.20", "Cu 0.70 1.26 8.20", "Cu -1.49 5.02 8.18", "Cu 2.93 7.54 8.17", "Cu 2.90 2.54 8.16", "Cu 2.87 0.01 8.14", "Cu 5.12 1.28 8.14", "Cu 2.90 5.03 8.12", "Cu 5.08 3.77 8.08", "Cu 5.08 6.29 8.06"]}, "run_times": ["r²SCAN+rVV10 relaxation of the starting surface in our DFT code, with other functionals' single points (60 atoms): 831 s on 16 vCPUs (AMD EPYC).", "r²SCAN+rVV10 relaxations of a gas in our DFT code, with other functionals' single points, 7 runs (1 to 3 atoms): 29 to 1,428 s each on 8 vCPUs (AMD EPYC, Intel Xeon).", "relaxations with the treatment undone, on the learned potential PET-MAD-S (1.6): 23 s on 32 vCPUs (AMD EPYC).", "r²SCAN+rVV10 relaxations of the surfaces that products leave behind, in our DFT code, with other functionals' single points, 2 runs (59 to 69 atoms): 465 to 4,545 s each on 32 vCPUs (AMD EPYC).", "basin hopping on the learned potentials PET-MAD-XS and PET-MAD-S (1.6), 2 runs (72 atoms): 1,967 to 2,453 s each on 16 vCPUs (AMD EPYC).", "random changes to structures, with no calculation: 7 s on 4 vCPUs (AMD EPYC).", "relaxations with a learned potential, and not DFT, 5 runs (72 atoms): 1 to 47 s each on one shared H100.", "r²SCAN+rVV10 relaxations of a coverage's candidates in our DFT code, with other functionals' single points, 4 runs (72 atoms): 1,599 to 3,447 s each on 32 vCPUs (AMD EPYC, AMD EPYC 9755, Intel Xeon 6975P-C)."]}